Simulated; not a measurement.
{"material": "amorphous Mg₀.₉La₀.₁O₁.₀₅ on Ge", "family": "amorphous insulators on silicon, germanium and other cubic channels", "design": {"channel": "Ge", "host": "Mg", "guest": "La", "share": 0.1, "nitrogen": 0}, "what": "one periodic stack of amorphous Mg₀.₉La₀.₁O₁.₀₅ and Ge(001), with two interfaces", "formula": "La8Mg67Ge88O95", "method": "A stack is periodic, with two abrupt interfaces on Ge(001), and has no native oxide, interlayer, hydrogen or fixed charge. The insulator has just enough extra anions to take the electrons of the faces' cut bonds. The insulator was melted and quenched between the faces by the learned potential PET-MAD, with every mass set to 25 u, under restraints that keep the channel whole, its back bonds free of anions, the anions apart and the film unpolarised. Then r²SCAN relaxed it for up to about eight steps at one k-point, with the channel's inner planes held, and lined up the two sides by the potentials at their atoms. The insulator's edges are medians over 6 cells of the glass alone, which PET-MAD quenched and r²SCAN relaxed. They are from PBE0 with 1/ε∞ of exact exchange, in one snapshot of PET-MAD's zero-point and 300 K vibrations. The channel's edges are HSE06's at r²SCAN's lattice, with the valence edge raised as spin–orbit coupling raises r²SCAN's. The code is our DFT code, but for the channel's lattice and spin–orbit shift and the glass's ε∞, which are VASP's.", "check_against_measurements": {"summary": "This method failed its check, against internal photoemission from one group on 12 channels and photoemission from seven groups on silicon. Between channels, a change in the insulator's conduction edge over the channel's valence edge was 0.68 eV off (root mean square), where 0.5 was allowed and predicting no change gives 0.70. A change of insulator was 0.69 eV off for electrons, against 0.64, and 0.87 for holes, against 0.92. Without silica, both were about twice as far off as predicting no change. Against internal photoemission, the conduction edges of insulators other than silica lay 0.5 eV too low on silicon, on average, and 0.5 eV too high on germanium. Barriers for holes were 0.7 eV too high on average, and Al₂O₃'s and HfO₂'s on silicon 0.9 to 2.3 eV too high. Nine of the alloy channels weren't compared, SiGe among them. The channel's gap, which the barrier for electrons subtracts, is unchecked, as are the density, the permittivity and the bonds.", "properties": {}}, "caveats": ["The potential feels no long-range field, and it sets where the ions near the interface end up, and so the interface's dipole. Melting eight pairs again in r²SCAN moved their mean barriers by up to 0.7 eV, and the standard errors leave that out.", "A stack has a gap if r²SCAN gives it over 0.3 eV at its one k-point. The others are averaged in, and the mean is unsound if they are the majority.", "By our own rule, a cell is partly crystallised if its cations' strongest Bragg peak is over half a perfect crystal's. Glassy ones have 0.15 to 0.4 of it, and some lie between.", "The hybrid's gaps of these glasses can miss those of real films by about 2 eV either way. Silica's is 9.9 eV against a measured 8.9 (Afanas'ev and Stesmans, 2000)."], "this_stack": {"electron_barrier_ev": 3.363, "hole_barrier_ev": 1.633, "r2scan_gap_at_one_k_point_ev": 0.044}, "mean_of_all_stacks": {"electron_barrier_ev": 2.518, "hole_barrier_ev": 2.481, "percent_with_a_gap": 90.0}, "partly_crystallised": false, "strongest_bragg_peak_of_the_cations": 0.324, "mean_atom_of_the_channel_faces": {"bonds_to_insulator_anions": 1.875, "bonds_to_insulator_cations": 0.125, "bonds_along_the_face": 0.125, "share_with_under_four_bonds": 0.0}, "largest_force_left_ev_angstrom": 0.071, "quench_ps": 14.1, "structure_from_learned_potential": {"lattice_angstrom": [[11.361, 0.0, 0.0], [0.0, 11.361, 0.0], [0.0, 0.0, 32.968]], "sites_fractional": [["Ge", 0.9851, 0.9984, 0.4319], ["Ge", 0.2699, 0.2551, 0.4197], ["Ge", 0.0075, 0.514, 0.4286], ["Ge", 0.2174, 0.7284, 0.4312], ["Ge", 0.5554, 0.0579, 0.4289], ["Ge", 0.7108, 0.217, 0.4337], ["Ge", 0.4572, 0.4697, 0.4292], ["Ge", 0.7754, 0.7776, 0.4346], ["Ge", 0.1256, 0.3798, 0.3858], ["Ge", 0.3957, 0.1252, 0.3828], ["Ge", 0.1235, 0.8816, 0.3889], ["Ge", 0.3642, 0.6237, 0.3877], ["Ge", 0.6236, 0.3759, 0.3911], ["Ge", 0.8679, 0.1325, 0.3892], ["Ge", 0.6302, 0.8837, 0.3912], ["Ge", 0.8746, 0.6342, 0.3881], ["Ge", 0.9987, 0.2517, 0.3458], ["Ge", 0.2547, 0.0008, 0.3457], ["Ge", 0.0013, 0.7549, 0.3448], ["Ge", 0.2483, 0.5009, 0.3428], ["Ge", 0.5097, 0.2578, 0.3423], ["Ge", 0.752, 0.0012, 0.3447], ["Ge", 0.5008, 0.753, 0.3481], ["Ge", 0.7496, 0.5028, 0.3473], ["Ge", 0.125, 0.125, 0.3015], ["Ge", 0.375, 0.375, 0.3015], ["Ge", 0.125, 0.625, 0.3015], ["Ge", 0.375, 0.875, 0.3015], ["Ge", 0.625, 0.125, 0.3015], ["Ge", 0.875, 0.375, 0.3015], ["Ge", 0.625, 0.625, 0.3015], ["Ge", 0.875, 0.875, 0.3015], ["Ge", 0.0, 0.0, 0.2585], ["Ge", 0.25, 0.25, 0.2585], ["Ge", 0.0, 0.5, 0.2585], ["Ge", 0.25, 0.75, 0.2585], ["Ge", 0.5, 0.0, 0.2585], ["Ge", 0.75, 0.25, 0.2585], ["Ge", 0.5, 0.5, 0.2585], ["Ge", 0.75, 0.75, 0.2585], ["Ge", 0.125, 0.375, 0.2154], ["Ge", 0.375, 0.125, 0.2154], ["Ge", 0.125, 0.875, 0.2154], ["Ge", 0.375, 0.625, 0.2154], ["Ge", 0.625, 0.375, 0.2154], ["Ge", 0.875, 0.125, 0.2154], ["Ge", 0.625, 0.875, 0.2154], ["Ge", 0.875, 0.625, 0.2154], ["Ge", 0.0, 0.25, 0.1723], ["Ge", 0.25, 0.0, 0.1723], ["Ge", 0.0, 0.75, 0.1723], ["Ge", 0.25, 0.5, 0.1723], ["Ge", 0.5, 0.25, 0.1723], ["Ge", 0.75, 0.0, 0.1723], ["Ge", 0.5, 0.75, 0.1723], ["Ge", 0.75, 0.5, 0.1723], ["Ge", 0.125, 0.125, 0.1292], ["Ge", 0.375, 0.375, 0.1292], ["Ge", 0.125, 0.625, 0.1292], ["Ge", 0.375, 0.875, 0.1292], ["Ge", 0.625, 0.125, 0.1292], ["Ge", 0.875, 0.375, 0.1292], ["Ge", 0.625, 0.625, 0.1292], ["Ge", 0.875, 0.875, 0.1292], ["Ge", 0.0012, 0.0012, 0.0842], ["Ge", 0.251, 0.2526, 0.087], ["Ge", 0.998, 0.5032, 0.0846], ["Ge", 0.2467, 0.7556, 0.0848], ["Ge", 0.5001, 0.003, 0.0845], ["Ge", 0.7531, 0.2483, 0.0834], ["Ge", 0.5028, 0.4991, 0.0863], ["Ge", 0.7484, 0.7528, 0.09], ["Ge", 0.1384, 0.3859, 0.0433], ["Ge", 0.3726, 0.1313, 0.0425], ["Ge", 0.1271, 0.8823, 0.0388], ["Ge", 0.3832, 0.6353, 0.0458], ["Ge", 0.6254, 0.3747, 0.0411], ["Ge", 0.882, 0.126, 0.0381], ["Ge", 0.6395, 0.8791, 0.0457], ["Ge", 0.864, 0.6345, 0.0457], ["Ge", 0.0361, 0.244, 0.0014], ["Ge", 0.2436, 0.0235, 0.9952], ["Ge", 0.9783, 0.7646, 0.0023], ["Ge", 0.2858, 0.4983, 0.0006], ["Ge", 0.4796, 0.2709, 0.9984], ["Ge", 0.7738, 0.9734, 0.9966], ["Ge", 0.525, 0.7475, 0.0039], ["Ge", 0.7208, 0.5322, 0.0015], ["O", 0.1421, 0.1409, 0.9791], ["Mg", 0.0331, 0.4771, 0.6323], ["La", 0.3721, 0.9335, 0.5132], ["Mg", 0.3713, 0.149, 0.7464], ["Mg", 0.6364, 0.3847, 0.7408], ["Mg", 0.1403, 0.1505, 0.4988], ["O", 0.6232, 0.8225, 0.6981], ["O", 0.2537, 0.0922, 0.538], ["O", 0.1068, 0.6417, 0.8095], ["Mg", 0.4608, 0.4007, 0.6048], ["Mg", 0.0461, 0.7949, 0.6714], ["O", 0.4372, 0.5452, 0.5755], ["O", 0.9928, 0.6449, 0.6411], ["O", 0.8367, 0.3619, 0.8861], ["O", 0.9226, 0.1212, 0.9139], ["La", 0.1333, 0.1966, 0.9017], ["O", 0.1471, 0.3765, 0.5991], ["O", 0.0274, 0.2446, 0.7425], ["Mg", 0.4562, 0.5554, 0.9354], ["Mg", 0.062, 0.174, 0.801], ["Mg", 0.7633, 0.2753, 0.8409], ["Mg", 0.7545, 0.8482, 0.7358], ["Mg", 0.1542, 0.9295, 0.5818], ["Mg", 0.7024, 0.8028, 0.8255], ["O", 0.519, 0.2025, 0.9525], ["O", 0.2139, 0.1414, 0.4477], ["Mg", 0.0023, 0.6647, 0.8542], ["O", 0.3664, 0.462, 0.6691], ["O", 0.01, 0.5882, 0.5479], ["Mg", 0.5316, 0.2782, 0.8024], ["O", 0.4987, 0.0373, 0.5674], ["O", 0.2855, 0.5757, 0.9541], ["Mg", 0.867, 0.3263, 0.7638], ["O", 0.5999, 0.6209, 0.9783], ["Mg", 0.7986, 0.0487, 0.5861], ["O", 0.0057, 0.0528, 0.481], ["Mg", 0.5653, 0.994, 0.7711], ["Mg", 0.0069, 0.0474, 0.6355], ["Mg", 0.4535, 0.2844, 0.6834], ["Mg", 0.5886, 0.6391, 0.5002], ["O", 0.2584, 0.7862, 0.4774], ["O", 0.8342, 0.3839, 0.5479], ["O", 0.7222, 0.7326, 0.4811], ["O", 0.2354, 0.4604, 0.7553], ["O", 0.109, 0.4038, 0.6825], ["O", 0.3167, 0.9884, 0.9503], ["Mg", 0.486, 0.2908, 0.8942], ["O", 0.7363, 0.7689, 0.8873], ["Mg", 0.1233, 0.6851, 0.5139], ["O", 0.9965, 0.3284, 0.9588], ["Mg", 0.8042, 0.5853, 0.7908], ["O", 0.897, 0.8051, 0.7037], ["O", 0.0889, 0.6572, 0.7194], ["O", 0.637, 0.2088, 0.876], ["O", 0.4821, 0.2975, 0.744], ["O", 0.7508, 0.6026, 0.6794], ["Mg", 0.484, 0.5554, 0.8485], ["O", 0.1338, 0.9263, 0.7031], ["Mg", 0.1838, 0.3107, 0.7308], ["O", 0.7368, 0.2335, 0.4862], ["O", 0.9958, 0.0118, 0.7766], ["La", 0.8649, 0.9352, 0.8926], ["O", 0.3305, 0.2307, 0.8753], ["O", 0.9215, 0.1208, 0.68], ["O", 0.3576, 0.359, 0.4483], ["Mg", 0.1588, 0.6524, 0.9244], ["La", 0.766, 0.7912, 0.644], ["Mg", 0.3578, 0.6788, 0.5564], ["O", 0.2909, 0.2116, 0.695], ["O", 0.5161, 0.7718, 0.5303], ["O", 0.4993, 0.9475, 0.8917], ["O", 0.5415, 0.4543, 0.8989], ["Mg", 0.9795, 0.73, 0.5851], ["Mg", 0.9567, 0.296, 0.6871], ["O", 0.0462, 0.5471, 0.8987], ["O", 0.881, 0.868, 0.9753], ["O", 0.6646, 0.5344, 0.5368], ["Mg", 0.2589, 0.6975, 0.8278], ["O", 0.0354, 0.6615, 0.9683], ["O", 0.1593, 0.0614, 0.8548], ["O", 0.5606, 0.8321, 0.789], ["O", 0.3067, 0.8368, 0.5734], ["Mg", 0.4615, 0.8801, 0.6019], ["Mg", 0.9159, 0.6189, 0.7015], ["O", 0.721, 0.0254, 0.7449], ["O", 0.2486, 0.5636, 0.5267], ["O", 0.0747, 0.2894, 0.5232], ["O", 0.1018, 0.6294, 0.451], ["Mg", 0.6401, 0.0917, 0.5272], ["O", 0.5755, 0.1507, 0.6761], ["Mg", 0.2394, 0.5685, 0.7046], ["Mg", 0.3076, 0.1041, 0.647], ["Mg", 0.588, 0.0524, 0.8557], ["Mg", 0.3959, 0.4629, 0.5235], ["Mg", 0.837, 0.5567, 0.5448], ["O", 0.6996, 0.9886, 0.63], ["O", 0.165, 0.0861, 0.6162], ["Mg", 0.8324, 0.0533, 0.7915], ["O", 0.9267, 0.437, 0.4628], ["O", 0.6928, 0.3489, 0.7946], ["O", 0.3959, 0.2422, 0.6209], ["La", 0.73, 0.5535, 0.8868], ["O", 0.8884, 0.8797, 0.4512], ["O", 0.9936, 0.8349, 0.8553], ["O", 0.2238, 0.7677, 0.8864], ["Mg", 0.5425, 0.9741, 0.6856], ["O", 0.249, 0.1983, 0.7861], ["Mg", 0.1214, 0.4528, 0.5458], ["Mg", 0.403, 0.4763, 0.768], ["O", 0.3484, 0.7252, 0.713], ["O", 0.3978, 0.3977, 0.9805], ["Mg", 0.9712, 0.5005, 0.9492], ["Mg", 0.5852, 0.8027, 0.9084], ["O", 0.7373, 0.9801, 0.8368], ["Mg", 0.3912, 0.1814, 0.5624], ["O", 0.91, 0.4998, 0.7531], ["O", 0.8153, 0.7581, 0.7824], ["Mg", 0.5991, 0.5933, 0.5875], ["O", 0.5645, 0.742, 0.6173], ["Mg", 0.9278, 0.9252, 0.5136], ["Mg", 0.3191, 0.1018, 0.8319], ["O", 0.9431, 0.1386, 0.5884], ["Mg", 0.032, 0.0685, 0.7223], ["Mg", 0.746, 0.1382, 0.6967], ["Mg", 0.3861, 0.8188, 0.7695], ["Mg", 0.7503, 0.4405, 0.6611], ["Mg", 0.5034, 0.0223, 0.9452], ["O", 0.0122, 0.8808, 0.6194], ["Mg", 0.2684, 0.3328, 0.8262], ["O", 0.245, 0.8555, 0.8028], ["O", 0.8869, 0.2089, 0.8095], ["O", 0.4794, 0.3216, 0.5443], ["O", 0.4258, 0.4034, 0.8227], ["La", 0.0419, 0.815, 0.7665], ["O", 0.7986, 0.4862, 0.9586], ["O", 0.5333, 0.0387, 0.481], ["O", 0.4878, 0.1071, 0.8094], ["La", 0.5209, 0.6316, 0.6781], ["O", 0.6961, 0.0185, 0.9531], ["Mg", 0.583, 0.1216, 0.6165], ["O", 0.3992, 0.6395, 0.802], ["Mg", 0.0792, 0.5351, 0.7643], ["O", 0.6063, 0.458, 0.6298], ["O", 0.771, 0.3162, 0.7099], ["O", 0.8, 0.7175, 0.5742], ["O", 0.8929, 0.3773, 0.6382], ["O", 0.4661, 0.6837, 0.8958], ["La", 0.7799, 0.2383, 0.9343], ["O", 0.4205, 0.9797, 0.7358], ["O", 0.0558, 0.8358, 0.5386], ["Mg", 0.2429, 0.3509, 0.6485], ["Mg", 0.1525, 0.895, 0.8518], ["Mg", 0.3661, 0.834, 0.9108], ["O", 0.6474, 0.6114, 0.8257], ["O", 0.3991, 0.9573, 0.6511], ["Mg", 0.1024, 0.2139, 0.5796], ["Mg", 0.6916, 0.8132, 0.5398], ["O", 0.4966, 0.836, 0.9616], ["O", 0.6947, 0.1946, 0.5759], ["O", 0.7684, 0.9668, 0.5348], ["Mg", 0.9114, 0.3138, 0.5032], ["O", 0.1028, 0.318, 0.8447], ["Mg", 0.3051, 0.8898, 0.6967], ["Mg", 0.9819, 0.4266, 0.8605], ["O", 0.5537, 0.5366, 0.7415], ["Mg", 0.6598, 0.3563, 0.5406], ["Mg", 0.5578, 0.6646, 0.7796], ["O", 0.8816, 0.553, 0.8408], ["Mg", 0.8464, 0.2816, 0.5929], ["O", 0.4839, 0.5333, 0.4755]]}, "structure_after_r2scan": {"lattice_angstrom": [[11.361, 0.0, 0.0], [0.0, 11.361, 0.0], [0.0, 0.0, 32.968]], "sites_fractional": [["Ge", 0.9854, 0.9865, 0.4319], ["Ge", 0.2609, 0.2518, 0.4173], ["Ge", 0.0021, 0.5093, 0.4292], ["Ge", 0.2173, 0.7192, 0.4342], ["Ge", 0.5542, 0.0542, 0.4289], ["Ge", 0.7156, 0.2049, 0.4297], ["Ge", 0.4514, 0.4603, 0.4299], ["Ge", 0.7706, 0.7702, 0.4331], ["Ge", 0.121, 0.3812, 0.3842], ["Ge", 0.3924, 0.12, 0.3829], ["Ge", 0.1261, 0.8729, 0.3901], ["Ge", 0.3629, 0.6184, 0.3886], ["Ge", 0.6232, 0.3716, 0.3923], ["Ge", 0.8736, 0.1229, 0.3876], ["Ge", 0.6261, 0.8794, 0.3902], ["Ge", 0.8719, 0.6291, 0.3869], ["Ge", 0.9976, 0.2491, 0.3448], ["Ge", 0.2517, 0.997, 0.3459], ["Ge", 0.0007, 0.7521, 0.3451], ["Ge", 0.2471, 0.5007, 0.3424], ["Ge", 0.5072, 0.2551, 0.3431], ["Ge", 0.7501, 0.9974, 0.3444], ["Ge", 0.4981, 0.7492, 0.3477], ["Ge", 0.7463, 0.4989, 0.3467], ["Ge", 0.125, 0.125, 0.3015], ["Ge", 0.375, 0.375, 0.3015], ["Ge", 0.125, 0.625, 0.3015], ["Ge", 0.375, 0.875, 0.3015], ["Ge", 0.625, 0.125, 0.3015], ["Ge", 0.875, 0.375, 0.3015], ["Ge", 0.625, 0.625, 0.3015], ["Ge", 0.875, 0.875, 0.3015], ["Ge", 0.0, 0.0, 0.2585], ["Ge", 0.25, 0.25, 0.2585], ["Ge", 0.0, 0.5, 0.2585], ["Ge", 0.25, 0.75, 0.2585], ["Ge", 0.5, 0.0, 0.2585], ["Ge", 0.75, 0.25, 0.2585], ["Ge", 0.5, 0.5, 0.2585], ["Ge", 0.75, 0.75, 0.2585], ["Ge", 0.125, 0.375, 0.2154], ["Ge", 0.375, 0.125, 0.2154], ["Ge", 0.125, 0.875, 0.2154], ["Ge", 0.375, 0.625, 0.2154], ["Ge", 0.625, 0.375, 0.2154], ["Ge", 0.875, 0.125, 0.2154], ["Ge", 0.625, 0.875, 0.2154], ["Ge", 0.875, 0.625, 0.2154], ["Ge", 0.0, 0.25, 0.1723], ["Ge", 0.25, 0.0, 0.1723], ["Ge", 0.0, 0.75, 0.1723], ["Ge", 0.25, 0.5, 0.1723], ["Ge", 0.5, 0.25, 0.1723], ["Ge", 0.75, 0.0, 0.1723], ["Ge", 0.5, 0.75, 0.1723], ["Ge", 0.75, 0.5, 0.1723], ["Ge", 0.125, 0.125, 0.1292], ["Ge", 0.375, 0.375, 0.1292], ["Ge", 0.125, 0.625, 0.1292], ["Ge", 0.375, 0.875, 0.1292], ["Ge", 0.625, 0.125, 0.1292], ["Ge", 0.875, 0.375, 0.1292], ["Ge", 0.625, 0.625, 0.1292], ["Ge", 0.875, 0.875, 0.1292], ["Ge", 0.0006, 0.9985, 0.0845], ["Ge", 0.2508, 0.2512, 0.0876], ["Ge", 0.9983, 0.501, 0.0855], ["Ge", 0.2461, 0.7538, 0.0856], ["Ge", 0.5006, 0.0008, 0.0856], ["Ge", 0.7529, 0.2459, 0.0841], ["Ge", 0.5017, 0.4974, 0.0869], ["Ge", 0.7494, 0.7507, 0.0904], ["Ge", 0.1307, 0.3775, 0.0437], ["Ge", 0.3694, 0.125, 0.0439], ["Ge", 0.1221, 0.8739, 0.0391], ["Ge", 0.3757, 0.6268, 0.0465], ["Ge", 0.6206, 0.3679, 0.0423], ["Ge", 0.8748, 0.1171, 0.0385], ["Ge", 0.6328, 0.8708, 0.0464], ["Ge", 0.8613, 0.6266, 0.0464], ["Ge", 0.027, 0.2348, 0.0025], ["Ge", 0.2377, 0.0179, 0.9977], ["Ge", 0.9736, 0.7533, 0.0024], ["Ge", 0.278, 0.4878, 0.0019], ["Ge", 0.4751, 0.2614, 0.9994], ["Ge", 0.7665, 0.9609, 0.9971], ["Ge", 0.5181, 0.7364, 0.0056], ["Ge", 0.7169, 0.5229, 0.0031], ["O", 0.1352, 0.1331, 0.9821], ["Mg", 0.0189, 0.4498, 0.6325], ["La", 0.372, 0.9306, 0.5168], ["Mg", 0.3525, 0.1233, 0.7476], ["Mg", 0.6195, 0.3622, 0.7394], ["Mg", 0.1328, 0.1444, 0.496], ["O", 0.6044, 0.8002, 0.6992], ["O", 0.2504, 0.0957, 0.5346], ["O", 0.0867, 0.6129, 0.8088], ["Mg", 0.4337, 0.3922, 0.608], ["Mg", 0.0274, 0.7653, 0.6727], ["O", 0.4166, 0.5361, 0.5755], ["O", 0.9684, 0.6155, 0.6415], ["O", 0.8221, 0.3399, 0.8867], ["O", 0.913, 0.0977, 0.9179], ["La", 0.1225, 0.1719, 0.9029], ["O", 0.1327, 0.3499, 0.5989], ["O", 0.0098, 0.2222, 0.7426], ["Mg", 0.4455, 0.5347, 0.937], ["Mg", 0.0446, 0.1546, 0.801], ["Mg", 0.7468, 0.256, 0.8408], ["Mg", 0.7367, 0.8229, 0.7369], ["Mg", 0.1385, 0.8948, 0.5835], ["Mg", 0.6867, 0.7787, 0.8268], ["O", 0.5114, 0.1891, 0.9543], ["O", 0.1805, 0.1448, 0.441], ["Mg", 0.9838, 0.6395, 0.8536], ["O", 0.356, 0.4382, 0.6668], ["O", 0.9953, 0.565, 0.5491], ["Mg", 0.5163, 0.2541, 0.8009], ["O", 0.4729, 0.0151, 0.5734], ["O", 0.2735, 0.5601, 0.9549], ["Mg", 0.8474, 0.3018, 0.7633], ["O", 0.5961, 0.6115, 0.9812], ["Mg", 0.7936, 0.0237, 0.5841], ["O", 0.0093, 0.0294, 0.4816], ["Mg", 0.5492, 0.97, 0.7725], ["Mg", 0.9962, 0.0212, 0.6353], ["Mg", 0.4378, 0.2503, 0.6829], ["Mg", 0.5813, 0.627, 0.4987], ["O", 0.2584, 0.7715, 0.481], ["O", 0.8166, 0.3661, 0.549], ["O", 0.7139, 0.7212, 0.4786], ["O", 0.2191, 0.4343, 0.7558], ["O", 0.0997, 0.3827, 0.6828], ["O", 0.3075, 0.9815, 0.9528], ["Mg", 0.4735, 0.2713, 0.8923], ["O", 0.726, 0.7484, 0.8893], ["Mg", 0.1062, 0.662, 0.5149], ["O", 0.988, 0.3158, 0.9596], ["Mg", 0.7861, 0.5596, 0.7914], ["O", 0.8758, 0.7743, 0.7042], ["O", 0.0724, 0.6304, 0.7175], ["O", 0.6243, 0.1856, 0.8769], ["O", 0.4665, 0.2704, 0.7431], ["O", 0.7252, 0.5705, 0.6782], ["Mg", 0.4695, 0.5319, 0.8499], ["O", 0.1116, 0.8991, 0.7046], ["Mg", 0.1682, 0.2839, 0.7313], ["O", 0.754, 0.2071, 0.4811], ["O", 0.9801, 0.9888, 0.7779], ["La", 0.8544, 0.9144, 0.8918], ["O", 0.3174, 0.209, 0.8767], ["O", 0.9087, 0.0942, 0.6798], ["O", 0.3529, 0.347, 0.4472], ["Mg", 0.1478, 0.6336, 0.9229], ["La", 0.7493, 0.7698, 0.6434], ["Mg", 0.3447, 0.6666, 0.5491], ["O", 0.2727, 0.1814, 0.6958], ["O", 0.5098, 0.7585, 0.5296], ["O", 0.4884, 0.9277, 0.8931], ["O", 0.529, 0.4326, 0.9006], ["Mg", 0.9633, 0.7065, 0.5855], ["Mg", 0.9398, 0.2692, 0.6871], ["O", 0.0343, 0.5264, 0.8985], ["O", 0.8741, 0.8563, 0.9769], ["O", 0.6505, 0.5239, 0.5366], ["Mg", 0.2388, 0.6684, 0.8262], ["O", 0.0265, 0.6509, 0.9674], ["O", 0.153, 0.0323, 0.8585], ["O", 0.5439, 0.8082, 0.7905], ["O", 0.2935, 0.818, 0.5716], ["Mg", 0.4393, 0.8555, 0.6045], ["Mg", 0.891, 0.5888, 0.7012], ["O", 0.7047, 0.0006, 0.7457], ["O", 0.2331, 0.541, 0.5246], ["O", 0.0572, 0.2737, 0.5224], ["O", 0.0949, 0.6249, 0.4512], ["Mg", 0.6639, 0.0941, 0.5197], ["O", 0.5592, 0.118, 0.6742], ["Mg", 0.2196, 0.5337, 0.7028], ["Mg", 0.2933, 0.0766, 0.6461], ["Mg", 0.5757, 0.0306, 0.8562], ["Mg", 0.3845, 0.4448, 0.5241], ["Mg", 0.8215, 0.5388, 0.5461], ["O", 0.6995, 0.9633, 0.6277], ["O", 0.155, 0.0528, 0.6139], ["Mg", 0.8164, 0.0303, 0.7919], ["O", 0.9188, 0.435, 0.4633], ["O", 0.6766, 0.3251, 0.7934], ["O", 0.3711, 0.2261, 0.6229], ["La", 0.7155, 0.5337, 0.8879], ["O", 0.885, 0.8686, 0.4493], ["O", 0.9827, 0.8088, 0.8573], ["O", 0.2175, 0.7434, 0.8851], ["Mg", 0.5167, 0.9487, 0.6882], ["O", 0.2322, 0.1739, 0.7875], ["Mg", 0.1077, 0.4304, 0.5462], ["Mg", 0.3859, 0.4543, 0.7693], ["O", 0.3339, 0.7015, 0.7154], ["O", 0.3939, 0.3904, 0.9831], ["Mg", 0.9617, 0.4857, 0.9494], ["Mg", 0.5773, 0.7855, 0.9116], ["O", 0.7231, 0.9557, 0.8373], ["Mg", 0.3819, 0.1699, 0.5653], ["O", 0.8901, 0.4757, 0.7524], ["O", 0.7992, 0.7332, 0.7837], ["Mg", 0.5793, 0.5827, 0.5858], ["O", 0.5489, 0.7228, 0.6191], ["Mg", 0.9244, 0.907, 0.5128], ["Mg", 0.306, 0.0805, 0.8337], ["O", 0.938, 0.1116, 0.5868], ["Mg", 0.0162, 0.044, 0.7231], ["Mg", 0.73, 0.1101, 0.696], ["Mg", 0.3702, 0.7958, 0.7709], ["Mg", 0.7316, 0.41, 0.6572], ["Mg", 0.4894, 0.0078, 0.9459], ["O", 0.9987, 0.8517, 0.6208], ["Mg", 0.2528, 0.3094, 0.827], ["O", 0.2247, 0.8264, 0.8016], ["O", 0.8701, 0.1863, 0.81], ["O", 0.4652, 0.3096, 0.5476], ["O", 0.4127, 0.3775, 0.8238], ["La", 0.0228, 0.79, 0.7667], ["O", 0.7909, 0.4753, 0.96], ["O", 0.5354, 0.036, 0.4812], ["O", 0.4735, 0.0841, 0.8106], ["La", 0.5006, 0.617, 0.6805], ["O", 0.6841, 0.0006, 0.9545], ["Mg", 0.5814, 0.0895, 0.615], ["O", 0.3835, 0.6129, 0.8038], ["Mg", 0.0606, 0.5092, 0.763], ["O", 0.6041, 0.4216, 0.6169], ["O", 0.7527, 0.289, 0.7084], ["O", 0.787, 0.7035, 0.5732], ["O", 0.8804, 0.3494, 0.6381], ["O", 0.4617, 0.6637, 0.8986], ["La", 0.7663, 0.2172, 0.9344], ["O", 0.4026, 0.955, 0.7378], ["O", 0.0417, 0.8099, 0.5394], ["Mg", 0.2292, 0.3219, 0.6482], ["Mg", 0.1405, 0.8688, 0.8516], ["Mg", 0.3592, 0.8102, 0.9082], ["O", 0.6312, 0.5891, 0.827], ["O", 0.3757, 0.9259, 0.6539], ["Mg", 0.0993, 0.1844, 0.577], ["Mg", 0.6835, 0.8018, 0.5381], ["O", 0.4843, 0.8222, 0.9635], ["O", 0.6889, 0.1697, 0.5747], ["O", 0.765, 0.952, 0.5312], ["Mg", 0.8969, 0.3072, 0.5026], ["O", 0.0878, 0.2918, 0.8459], ["Mg", 0.2816, 0.8646, 0.6994], ["Mg", 0.9677, 0.4024, 0.8609], ["O", 0.5362, 0.5141, 0.7421], ["Mg", 0.6385, 0.3538, 0.558], ["Mg", 0.5409, 0.6404, 0.7811], ["O", 0.864, 0.5269, 0.8412], ["Mg", 0.8451, 0.2558, 0.591], ["O", 0.4669, 0.5259, 0.4765]]}, "definitions": "The barrier for holes is the channel's valence edge less the insulator's, and that for electrons is the insulator's conduction edge less the channel's. By our own rule, the glass's valence edge passes over one filled level for every 20 anions, which in oxides usually puts it 0.2 to 0.7 eV under the highest, and with nitrogen can put it further. Its conduction edge passes over up to as many empty levels that are spread over fewer than ten atoms.", "run_times": ["r²SCAN and HSE06 on the channel's crystal in our DFT code (8 atoms): 44 s on 16 vCPUs (Intel Xeon).", "melt, quench and vibrations of the glass with PET-MAD, 6 runs (125 atoms): 1,093 to 1,283 s each on 4 vCPUs (Intel Xeon).", "r²SCAN relaxation of the glass in our DFT code, 6 runs (125 atoms): 181 to 916 s each on 16 vCPUs (AMD EPYC, Intel Xeon).", "levels of the glass in our DFT code, once with HSE06 and twice with dielectric-dependent PBE0, 6 runs (125 atoms): 374 to 967 s each on 16 vCPUs (AMD EPYC, Intel Xeon).", "melt and quench of the insulator on the channel with PET-MAD, 10 runs (258 atoms): 1,084 to 1,801 s each on 16 vCPUs (AMD EPYC).", "r²SCAN relaxation of the stack in our DFT code, 10 runs (258 atoms): 306 to 829 s each on 16 vCPUs (Intel Xeon)."]}